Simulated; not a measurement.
{"formula": "HfBi", "space_group": "Pmmn", "property": "relaxed structure and formation energy", "method": {"name": "r²SCAN+rVV10", "program": "dft", "known_error": "On layered crystals in our tests, it missed measured formation enthalpies by 0.08 eV per atom and volumes by 1.9% on average. Its competing phases and elements may have used any of our builds. Put on one zero, their energies agreed within 0.13 meV per atom in nine of ten, but about one magnetic run in fifty ended in another state."}, "notes": ["DFT took every step of the relaxation. No distortion of lower symmetry was looked for, except any that an order of spins or orbitals brings, so the crystal may be unstable against one.", "The values with spin–orbit coupling rest on a further run, with no atom moved. All the others leave it out.", "The hull is built from a list of measured and predicted phases of these elements, in the same method. Most of those were relaxed by a learned potential and then loosely by DFT, which in a few left the potential's cell as it was.", "In our tests the cohesive energies of 22 transition metals missed by 0.4 eV per atom on average, and a compound carries its elements' errors in proportion.", "Without spin–orbit coupling, which lowers free atoms of Tl, Pb, Bi and Po, the cohesive energy is too high.", "The states at the Fermi level are averaged over about 0.1 eV.", "The formation energy is relative to hcp Hf and rhombohedral Bi."], "caution": "Some of these results are doubtful; see the notes after them.", "values": {"formation_energy_eV_per_atom": -0.256, "energy_above_hull_meV_per_atom": 30, "cohesive_energy_eV_per_atom": 4.87, "band_gap_eV": 0.0, "states_at_fermi_level_per_eV_per_atom": 0.38, "unenhanced_sommerfeld_coefficient_mJ_per_K2_per_mol_of_atoms": 0.9, "density_g_per_cm3": 11.98, "volume_Å3_per_atom": 26.86, "magnetic_order": "none", "formation_energy_with_spin_orbit_eV_per_atom": -0.249, "band_gap_with_spin_orbit_eV": 0.0, "states_at_fermi_level_with_spin_orbit_per_eV_per_atom": 0.42, "dimensions_of_bonding": 2, "is_polar": false, "nearest_neighbours_Å": {"Hf–Bi": 3.04}, "neighbours": {"Hf": "5 Bi (4 at 3.04 and 1 at 3.22 Å) and 6 Hf (4 at 3.12 and 2 at 3.41 Å)", "Bi": "5 Hf (4 at 3.04 and 1 at 3.22 Å) and 2 Bi at 3.41 Å"}, "lowest_mixture_of_other_formulas": [{"formula": "Hf8Bi9", "space_group": "P4/nmm", "share_of_atoms": 0.85, "formation_energy_eV_per_atom": -0.273, "structure_is_by_analogy": true}, {"formula": "Hf2Bi", "space_group": "C2/m", "share_of_atoms": 0.15, "formation_energy_eV_per_atom": -0.239, "structure_is_from": "the Materials Project"}], "energy_above_that_mixture_meV_per_atom": 12}, "structure": {"origin_choice": 2, "cell": {"a": 3.41, "b": 4.008, "c": 7.862}, "sites": [["Hf", "2a", 0.25, 0.25, 0.1072], ["Bi", "2a", 0.25, 0.25, 0.6979]], "relaxed_in": "r²SCAN+rVV10", "before_relaxation": {"source": "a calculated one from the Alexandria database", "space_group": "Pmmn", "origin_choice": 2, "cell": {"a": 3.358, "b": 4.06, "c": 8.248}, "sites": [["Hf", "2a", 0.25, 0.25, 0.0999], ["Bi", "2a", 0.25, 0.25, 0.6983]]}}, "notes_on_the_results": {"notes": ["The strongest bonds, judged by their lengths, form layers, and the shortest contact between those is Bi–Bi at 4.08 Å.", "Started from a learned potential's guess instead, DFT relaxes the crystal into another form, which isn't clearly lower.", "The crystal lies 30 meV per atom above another structure of this formula, one from the Materials Project in space group Cmcm. That structure has a formation energy of −0.286 eV per atom and 24.3 Å³ per atom, and is listed with 12 atoms in its primitive cell. On its own mesh of k-points, that structure's gap is zero in r²SCAN+rVV10.", "No lower state came from starting with parallel spins."]}, "run_times": {"relaxation_and_ground_state": ["The learned potential PET-MAD, first guess at the structure, which DFT may not use (4 atoms): 10 s on 4 vCPUs (Intel Xeon).", "r²SCAN+rVV10 single point, 8 runs (4 atoms): from 7 s (294 k-points, light settings) to 14 s (320 k-points, spin-polarised, light settings) on 4 vCPUs (AMD EPYC), summing to 80 s.", "r²SCAN+rVV10 relaxation, 4 runs (4 atoms): from 13 s (120 k-points, 5 steps) to 37 s (392 k-points, 12 steps) on 4 vCPUs (AMD EPYC), summing to 93 s.", "r²SCAN+rVV10 relaxation, 2 runs (4 atoms): 16 s (1,944 k-points, 6 steps) and 29 s (2,016 k-points, 7 steps) on 16 vCPUs (AMD EPYC).", "r²SCAN+rVV10 single point with band energies (4 atoms, 432 k-points, bands at 338 k-points): 12 s on 16 vCPUs (AMD EPYC).", "r²SCAN+rVV10 single point with density of states (4 atoms, 1,666 k-points): 12 s on 16 vCPUs (AMD EPYC).", "r²SCAN+rVV10+SOC single point with density of states (4 atoms, 1,666 k-points): 30 s on 16 vCPUs (AMD EPYC).", "Together these used 39 vCPU-minutes."]}}